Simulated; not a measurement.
{"material": "amorphous Ni₆₃Zr₃₇", "nominal_atomic_percent": {"Ni": 63.0, "Zr": 37.0}, "how_its_cells_were_made": "The learned potential PET-MAD-S 1.6 cooled 6 melts of about 100 atoms (starting temperature 1900 to 2100 K) at 15 to 16 K/ps, with its pressure corrected to DFT's, to 45% of their starting temperature, and then to 300 K in a few ps. VASP, in r²SCAN at one k-point, without spin, then relaxed each glass's atoms and volume at 0 K. So fast a quench leaves more disorder than a real glass has, and the composition may really crystallise or unmix.", "cells": 6, "density": {"method": "The volume that VASP's r²SCAN gave after the learned potential's quench.", "known_error": "Against 31 measured amorphous metals it was 3% high on average, and its root-mean-square error in a change was 9%.", "g_per_cm3": 7.96}, "resistivity": {"method": "Calculated by the Kubo–Greenwood formula, in r²SCAN without spin, by our plane-wave PAW DFT code, at 500 eV on a shifted 3×3×3 mesh. The formula's delta function is broadened to a half-width of 0.1 eV at 1/e of its height. The cells' conductivities are averaged over the axes and then over the cells. The structure is VASP's relaxed one, with no thermal motion, so the temperature enters only by the Fermi function. Spin–orbit coupling, localisation beyond the cell, and a real sample's impurities, voids and surfaces are left out.", "known_error": "It narrowly missed our bar on 93 measured amorphous metals with under 40% of Mn, Fe and Co. It was about 10% low on average, and the root-mean-square error of the logarithm was 26% (32% among films), against 53% for one constant. By a split made afterwards, the 71 that are based on transition metals give 21% against 28%, with 83% of clearly different pairs in the right order, where our bar is 85%. All ten that measure over 300 µΩ cm came out at 0.4 to 0.7 of that. Only one of the 93 held nitrogen, and none was a boride or phosphide of an early transition metal.", "numerical_tests": "In tests on other cells, a 4×4×4 mesh moved seven resistivities by −2 to +7%. In PBEsol, 200 atoms moved three glasses' by about 1%, and raised a better conductor's by 19%. Our own sum on VASP's matrix elements agreed within 3% in three cells, in r²SCAN and PBEsol.", "at_300_k_microohm_cm": 169.0, "its_standard_error_over_the_cells": 0.9, "by_cell_microohm_cm": {"1": 167.0, "2": 169.0, "3": 170.0, "4": 165.0, "5": 170.0, "6": 170.0}, "at_other_broadenings_microohm_cm": {"0.05 eV": 171.0, "0.2 eV": 167.0, "0.4 eV": 166.0}, "notes_on_the_results": {"cautions": ["Among the checked alloys that were calculated at 100 to 200 µΩ cm, one constant did as well as this method (22%), so a small difference from another such alloy may not be real."]}}, "thermal_conductivity": {"method": "The electrons' part is from the same Kubo–Greenwood sums, in r²SCAN without spin, by our plane-wave PAW DFT code. The vibrations' part is by the harmonic theory of Allen and Feldman, in r²SCAN without spin, by our plane-wave PAW DFT code. That relaxed the atoms of cells 1 and 2 again, and found the force constants by perturbation theory, at 500 eV and Γ with the levels smeared by 0.2 eV. They were interpolated to 4×4×4 wavevectors, and the theory's delta function was given a standard deviation of 0.53 meV. The structure is frozen at every temperature. Anharmonicity and the long free paths of sound waves are left out.", "known_error": "It failed our check on 17 totals from laboratories, with a root-mean-square error of the logarithm of 44%, against 42% for a guess from one resistivity for all. Without one paper's three Fe–Sn films, whose values are indirect, those are 27 and 39%. By a split made afterwards, the seven non-magnetic ones, all bulk glasses of Zr or Pd, give 9 and 15%, but are too few to judge by. The electrons' part has the resistivity's error. In five non-magnetic glasses the vibrations' part was 0.4 to 0.8 of what the measured total leaves after the Wiedemann–Franz law. Only room temperature was compared.", "total_at_300_k_w_per_m_k": 4.99, "electrons_part_at_300_k_w_per_m_k": 4.28, "their_lorenz_number_v2_per_k2": 2.4e-08, "vibrations_part_at_300_k_w_per_m_k": 0.71, "total_by_temperature_w_per_m_k": {"100 K": 2.01, "150 K": 2.81, "200 K": 3.55, "250 K": 4.27, "300 K": 4.99, "400 K": 6.44, "500 K": 7.9, "600 K": 9.37}}, "thermopower": {"method": "The same Kubo–Greenwood sums, in r²SCAN without spin, by our plane-wave PAW DFT code.", "known_error": "It isn't converged in the mesh or the broadening, and halving or doubling that flipped its sign in about a third of 270 alloys. In three papers' nine glasses, eight of them based on Ca or Ga, its sign was right, and its root-mean-square error was 4 µV/K, against 6 for guessing zero. It didn't follow their changes with composition.", "at_300_k_microvolt_per_k": -0.9, "its_standard_error_over_the_cells": 0.7, "at_other_broadenings_microvolt_per_k": {"0.05 eV": -1.9, "0.2 eV": -0.4}}, "density_of_states": {"method": "Our sums over the same levels, in r²SCAN without spin, by our plane-wave PAW DFT code, each broadened by exp(−x²/s²) with s = 0.15 eV, and counting both spins.", "known_error": "It wasn't checked against measurements. A measured Sommerfeld coefficient is larger than the bare one, by the electrons' coupling to vibrations and spins.", "at_the_fermi_level_per_ev_and_atom": 0.72, "bare_sommerfeld_coefficient_mj_per_k2_and_mole_of_atoms": 1.7, "by_depth_below_the_fermi_level_per_ev_and_atom": {"0.5 eV": 0.86, "1 eV": 1.58, "1.5 eV": 2.28, "2 eV": 2.27, "2.5 eV": 2.35, "3 eV": 2.06, "3.5 eV": 1.51, "4 eV": 0.87, "4.5 eV": 0.54, "5 eV": 0.29, "5.5 eV": 0.17, "6 eV": 0.15, "6.5 eV": 0.11, "7 eV": 0.08, "7.5 eV": 0.06, "8 eV": 0.01}}, "thermodynamics": {"method": "Our harmonic sums over the modes of cells 1 and 2, in r²SCAN without spin, by our plane-wave PAW DFT code, at constant volume and with no part for electrons or spins.", "known_error": "They weren't checked against measurements. They leave out anharmonicity, expansion, the glass transition and the configurational entropy.", "heat_capacity_j_per_g_k": {"100 K": 0.228, "150 K": 0.285, "200 K": 0.312, "250 K": 0.325, "300 K": 0.333, "400 K": 0.342, "500 K": 0.345, "600 K": 0.348}, "vibrational_entropy_at_300_k_j_per_k_and_mole_of_atoms": 34.5, "zero_point_energy_mev_per_atom": 30.0}, "run_times": ["r²SCAN ground state and Kubo–Greenwood sums in our DFT code, 6 runs (100 atoms): 267 to 313 s each on 16 vCPUs (AMD EPYC).", "r²SCAN relaxation, perturbation theory and Allen–Feldman sums in our DFT code, 2 runs (100 atoms): 940 to 969 s each on 16 vCPUs (AMD EPYC)."]}